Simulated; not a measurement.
{"formula": "Ca5Bi2As2", "space_group": "Cmce", "property": "relaxed structure and formation energy", "method": {"name": "r²SCAN+rVV10", "program": "our DFT code"}, "notes": ["A learned potential took the relaxation's first steps, and DFT finished it. No distortion of lower symmetry was looked for, except any that an order of spins or orbitals brings, so the crystal may be unstable against one.", "The values with spin–orbit coupling rest on a further run, with no atom moved. All the others leave it out. In our tests on six compounds, our DFT code and VASP differed by 0.01 eV per atom on average in the coupling's effect on the formation energy.", "The hull is built from a list of measured and predicted phases of these elements, in the same method. Most of those were relaxed by a learned potential and then loosely by DFT, which in a few left the potential's cell as it was.", "Without spin–orbit coupling, which lowers free atoms of Tl, Pb, Bi and Po, the cohesive energy is too high.", "The states at the Fermi level are averaged over about 0.1 eV.", "A label such as Ca1 counts that element's sites, in the structure's order.", "The formation energy is relative to fcc Ca, rhombohedral Bi and grey As.", "Our list of phases has no other structure of this formula, so none was compared."], "structure": {"cell": {"a": 15.79, "b": 8.173, "c": 8.028}, "sites": [["Ca", "4a", 0, 0, 0], ["Ca", "16g", 0.1187, 0.1546, 0.3477], ["Bi", "8d", 0.2143, 0, 0], ["As", "8f", 0, 0.1545, 0.6564]], "relaxed_in": "r²SCAN+rVV10", "before_relaxation": {"source": "a calculated one from the Alexandria database", "space_group": "Cmce", "cell": {"a": 15.948, "b": 8.402, "c": 7.969}, "sites": [["Ca", "4a", 0, 0, 0], ["Ca", "16g", 0.1184, 0.1585, 0.351], ["Bi", "8d", 0.2144, 0, 0], ["As", "8f", 0, 0.153, 0.6575]]}}, "values": {"formation_energy_eV_per_atom": -1.155, "energy_above_hull_meV_per_atom": 44, "cohesive_energy_eV_per_atom": 3.63, "band_gap_eV": 0.0, "states_at_fermi_level_per_eV_per_atom": 0.38, "unenhanced_sommerfeld_coefficient_mJ_per_K2_per_mol_of_atoms": 0.89, "density_g_per_cm3": 4.92, "volume_Å3_per_atom": 28.78, "magnetic_order": "none", "formation_energy_with_spin_orbit_eV_per_atom": -1.171, "band_gap_with_spin_orbit_eV": 0.0, "states_at_fermi_level_with_spin_orbit_per_eV_per_atom": 0.32, "dimensions_of_bonding": 3, "is_polar": false, "nearest_neighbours_Å": {"Ca–As": 2.88, "Ca–Bi": 3.17}, "neighbours": {"Ca1": "4 As (2 at 3.03 and 2 at 3.09 Å) and 2 Bi at 3.38 Å", "Ca2": "3 As (1 at 2.88, 1 at 3.11 and 1 at 3.15 Å) and 3 Bi (1 at 3.17, 1 at 3.42 and 1 at 3.43 Å)", "Bi": "7 Ca at 3.17 to 3.43 Å", "As": "8 Ca at 2.88 to 3.15 Å"}, "shortest_distances_of_other_pairs_Å": {"Ca–Ca": 3.52}, "lowest_mixture_of_other_formulas": [{"formula": "Ca4As3", "space_group": "Pbam", "share_of_atoms": 0.518, "formation_energy_eV_per_atom": -1.383, "structure_is_from": "the Materials Project"}, {"formula": "Ca11Bi10", "space_group": "I4/mmm", "share_of_atoms": 0.259, "formation_energy_eV_per_atom": -0.98, "structure_is_from": "the Materials Project"}, {"formula": "Ca5Bi4", "space_group": "Cmce", "share_of_atoms": 0.222, "formation_energy_eV_per_atom": -1.022, "structure_is_from": "our own calculations"}], "energy_above_that_mixture_meV_per_atom": 44}, "notes_on_the_results": {"notes": ["Through its 4 As, Ca1 shares edges with 8 Ca, and corners with 12 Ca (Ca–As–Ca 136 to 139°). Through its 3 As, Ca2 shares a face with 1 Ca, edges with 4 Ca, and corners with 10 Ca (Ca–As–Ca 92 to 146°). That count leaves out Bi.", "No lower state came from starting with parallel or opposed spins."], "on_the_method": {"known_error": "On compounds with a large volume per atom in our tests, it missed measured formation enthalpies by 0.06 eV per atom and volumes by 1.7% on average. Its competing phases and elements may have used any of our builds. Put on one zero, their energies agreed within 0.13 meV per atom in nine of ten, but about one magnetic run in fifty ended in another state."}}, "run_times": {"relaxation_and_ground_state": ["The learned potential PET-MAD, first guess at the structure, which DFT may not use (18 atoms): 11 s on 4 vCPUs (AMD EPYC).", "Our DFT code, r²SCAN+rVV10 single point (18 atoms, 16 k-points, spin-polarised): 46 s on 4 vCPUs (Intel Xeon).", "Our DFT code, r²SCAN+rVV10 single point, 9 runs: from 12 s to 45 s (both of those: 18 atoms, 72 k-points, spin-polarised, light settings) on 16 vCPUs, summing to 4.4 min.", "Our DFT code, r²SCAN+rVV10 relaxation, 2 runs (18 atoms, 5 steps): 30 s (90 k-points) and 94 s (200 k-points) on 16 vCPUs (Intel Xeon).", "Our DFT code, r²SCAN+rVV10 single point with band energies (18 atoms, 90 k-points, bands at 100 k-points): 18 s on 16 vCPUs (AMD EPYC).", "Our DFT code, r²SCAN+rVV10 single point with density of states (18 atoms, 36 k-points, 288-point k-mesh for the density of states): 27 s on 16 vCPUs (Intel Xeon).", "Our DFT code, r²SCAN+rVV10+SOC single point with density of states (18 atoms, 36 k-points, 288-point k-mesh for the density of states): 1.8 min on 16 vCPUs (Intel Xeon).", "Together these used 2.5 vCPU-hours."]}}